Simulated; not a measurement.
{"formula": "La2Co7", "space_group": "R-3m", "property": "electric field gradients and quadrupole couplings", "method": {"name": "r²SCAN", "program": "dft", "known_error": "In our tests on 74 crystals, none a known magnet or with a U, 83 quadrupole couplings lay typically 10% from the measured ones, but small ones can be far off, and in four salts with nearly degenerate d orbitals Fe's Mössbauer splittings were mostly 1.6 to 3 times too large."}, "notes": ["The gradients are for atoms at rest. Vzz is the tensor's principal value of largest size. A coupling is the size of eQVzz/h, for the isotope's tabulated quadrupole moment Q (Stone, IAEA, INDC(NDS)-0833, 2021). A site's number counts its element's sites in the structure's order.", "The gradients are those of the magnetic state, whose order, uneven filling of the orbitals or slight distortion can give a site a gradient or an asymmetry that the structure's symmetry forbids. Where it makes a site's atoms differ, the largest is given. An NQR line leaves out the hyperfine field of that order, which would split it.", "The remaining notes are on the crystal's structure and ground state.", "r²SCAN puts the magnetic metals Cr, Fe and Co too low in energy beside many of their compounds, so one that has been made can seem unstable, most of all where that element is among its competing phases.", "r²SCAN can give a metal moments that are too large, or that the real one lacks, and can choose the wrong order."], "caution": "Some of these results are doubtful; see the notes after them.", "values": {"sites": {"La1": {"Vzz_1e21_V_per_m2": -6.47, "asymmetry": 0.0, "isotope": "139La", "quadrupole_coupling_size_MHz": 32.2, "highest_NQR_line_MHz": 6.91}, "La2": {"Vzz_1e21_V_per_m2": 13.5, "asymmetry": 0.0, "isotope": "139La", "quadrupole_coupling_size_MHz": 67.5, "highest_NQR_line_MHz": 14.5}, "Co1": {"Vzz_1e21_V_per_m2": -4.86, "asymmetry": 0.0, "Vzz_axis": "along c", "isotope": "59Co", "quadrupole_coupling_size_MHz": 49.4, "highest_NQR_line_MHz": 10.6}, "Co2": {"Vzz_1e21_V_per_m2": -2.8, "asymmetry": 0.0, "Vzz_axis": "along c", "isotope": "59Co", "quadrupole_coupling_size_MHz": 28.5, "highest_NQR_line_MHz": 6.1}, "Co3": {"Vzz_1e21_V_per_m2": -0.67, "asymmetry": 0.0, "Vzz_axis": "along c", "isotope": "59Co", "quadrupole_coupling_size_MHz": 6.79, "highest_NQR_line_MHz": 1.45}, "Co4": {"Vzz_1e21_V_per_m2": -3.03, "asymmetry": 0.87, "Vzz_axis": "at 76° to its shortest bond (to Co)", "isotope": "59Co", "quadrupole_coupling_size_MHz": 30.7, "highest_NQR_line_MHz": 6.05}, "Co5": {"Vzz_1e21_V_per_m2": 3.65, "asymmetry": 0.5, "Vzz_axis": "at right angles to c", "isotope": "59Co", "quadrupole_coupling_size_MHz": 37.0, "highest_NQR_line_MHz": 7.73}}}, "structure": {"cell": {"a": 5.161, "c": 36.141}, "sites": [["La", "6c", 0, 0, 0.3497], ["La", "6c", 0, 0, 0.4489], ["Co", "3a", 0, 0, 0], ["Co", "6c", 0, 0, 0.1169], ["Co", "6c", 0, 0, 0.2249], ["Co", "9d", 0.5, 0, 0.5], ["Co", "18h", 0.1568, 0.8432, 0.9397]], "relaxed_in": "r²SCAN", "starting_structure": "a calculated one from the Materials Project"}, "ground_state": {"method": "r²SCAN", "program": "dft", "energy_above_hull_meV_per_atom": 91, "magnetic_order": "ferromagnetic"}, "notes_on_the_results": {"notes": ["By Löwdin's projections, Co1's d orbitals hold 7.82 electrons, and dxy + dx²−y² − (dxz + dyz)/2 − dz² is +0.12, with z along the axis of Vzz; Co4's d orbitals hold 7.77 electrons, and dxy + dx²−y² − (dxz + dyz)/2 − dz² is +0.03, with z along the axis of Vzz; Co5's d orbitals hold 7.78 electrons, and dxy + dx²−y² − (dxz + dyz)/2 − dz² is −0.07, with z along the axis of Vzz. These counts move charge from anions to cations, so they compare only between sites with like neighbours, and to about 0.03 electron. A positive imbalance makes Vzz more positive, but uneven p orbitals, which aren't counted, often outweigh it.", "At La1 and La2, a coarser mesh of k-points may change the gradient by up to a quarter, or by 0.04 × 10²¹ V/m² where it is small.", "Where the asymmetry is near 1, Vzz's sign and axis say little."]}, "run_times": {"this_property": ["r²SCAN single point with electric field gradients, 2 runs (18 atoms, spin-polarised): 87 s (392 k-points) and 2.4 min (784 k-points) on 16 vCPUs (AMD EPYC).", "r²SCAN single point (18 atoms, 392 k-points, spin-polarised): 1.7 min on 16 vCPUs (AMD EPYC).", "Together these used 88 vCPU-minutes."]}}